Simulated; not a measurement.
{"guest": "F", "face": "IrSi(011)", "about": "F on the face and between the atoms under it. That bears on whether it gathers at the face of a growing film of IrSi, or is buried in it. The face was cut from the crystal with a = 5.56, b = 3.29, c = 6.27 Å, with Si outermost.", "coverage": "1 F atom in the cell, or 1.3 on each nm²", "method": "Plane-wave PAW DFT in VASP 6.6.1, with its usual datasets at 450 eV. rev-vdW-DF2 made the structures, from the proposals of the learned potential PET-MAD. RPBE, BEEF-vdW and r²SCAN+rVV10 are single points on those, with all lengths scaled to each one's own lattice. The face is an ideal one, in a small cell with no other defect, and energies are electronic unless they say otherwise. The slab is Ir32Si32, 10.3 Å thick with its lowest 20 atoms held, in a cell of 0.79 nm² by 24.1 Å. Its k-mesh is 3×3 for structures and 4×4 shifted for energies, which are extrapolated from a Gaussian smearing of 0.2 eV, and have a dipole correction. The slab's runs have no spin, and each state was tested for a magnet from one start in rev-vdW-DF2. Against rev-vdW-DF2's, lengths are +0.6% in RPBE, +0.3% in BEEF-vdW, -0.5% in r²SCAN+rVV10. A depth is measured from the surface that a ball of radius 4 Å traces as it rolls over the film's nuclei. An atom is on the face where that is negative, shallow down to 2.15 Å, and deep from there to 4.3 Å.", "search": "PET-MAD relaxed 224 starts of the atom, on the face and under it, and found 20 minima that leave the other atoms on their sites. DFT relaxed the lowest few of each zone, and also started in up to three shallow holes where PET-MAD has no minimum. A zone's state is the lowest that ended there. Any structure in which whole planes of the film had slid was set aside, even if lower, since these values are for the unfaulted film. PET-MAD then tried 61 bands between near minima, and 48 pushes of the atom. A top is the highest saddle that DFT converged on the lowest route that was found between two states, and was followed down on both sides. A route may begin at any site on the face whose depth is less than −0.8 Å, since moves along the face are taken to be easier. A lower state or route may exist, and a hop this near the face needn't have the bulk's barrier. Last, as a test, each buried state with a film atom over 0.6 Å off its clean site was shaken at random, by about 0.08 Å an atom, and relaxed again. One such shake can miss an unstable state.", "known_errors": ["Our check against measurements, mostly quoted ones, had only lone atoms in pure metals, with no halogen and only two on a lattice site. It added the interstitials' zero-point energies. For the deepest H's energy against the enthalpy of solution in the bulk, in 14 cases (H), rev-vdW-DF2 was off by a mean 0.11 eV (24% of their mean size), and by 21% in the changes between them, which met our mark. The first figure is 42% in RPBE, 52% in BEEF-vdW and 23% in r²SCAN+rVV10. For the face's state against the deepest, beside the enthalpy of segregation, in 15 cases (C, S, Si and H), rev-vdW-DF2 was off by a mean 0.29 eV (23% of their mean size), and by 56% in the changes between them, which missed our mark. The first figure is 25% in RPBE, 25% in BEEF-vdW and 30% in r²SCAN+rVV10. Those on a lattice site were off by 0.70 eV (50%) and 0.75 eV (79%), against measurements that we had marked beforehand as weak.", "For the barriers against measured ones, most of which are of diffusion in the bulk and were set beside the inner hop's, in 15 cases (C, H, N and O), rev-vdW-DF2 was off by a mean 0.24 eV (18% of their mean size), and by 34% in the changes between them, which missed our mark. The first figure is 17% in RPBE, 19% in BEEF-vdW and 19% in r²SCAN+rVV10.", "In random samples, the differences between a case's states and tops moved by a mean 0.01 eV (1% of their mean size) and at most 0.10 eV, in 174 cases, with two more k-points each way in rev-vdW-DF2. Lone atoms' formation energies then moved by a mean 0.01 eV (1% of their mean size) and at most 0.14 eV, in 171 cases. The Bader charges' grid wasn't tested.", "Our DFT code, a second code with its own datasets, differed on the energies between states and tops by a mean 0.02 eV (1% of their mean size) and at most 0.14 eV, in 122 cases, and in r²SCAN+rVV10 by a mean 0.02 eV (1% of their mean size) and at most 0.15 eV, in 122 cases. It didn't repeat the formation energies.", "On lattice sites, a larger slab moved those differences in rev-vdW-DF2 by a mean 0.11 eV (13% of their mean size) and at most 0.53 eV, in 18 cases, and the formation energies by a mean 0.09 eV (5% of their mean size) and at most 0.59 eV, in 20 cases.", "Between the atoms, a larger slab moved those differences in rev-vdW-DF2 by a mean 0.08 eV (4% of their mean size) and at most 0.37 eV, in 9 cases, and the formation energies by a mean 0.05 eV (4% of their mean size) and at most 0.20 eV, in 9 cases.", "With three times the starts, on the same potential, 1 of 119 states and 1 of 15 tops were new or over 0.05 eV lower."], "states": {"on the face": {"formation_energy_eV": {"from": "HF less ½ H2, in the gas", "rev-vdW-DF2": -1.63, "RPBE": -1.45, "BEEF-vdW": -1.66, "r²SCAN+rVV10": -1.82, "range": "0.37 eV, 23% of their mean size", "signs": "agree"}, "in_rev-vdW-DF2": {"depth_Å": -1.63, "height_over_the_clean_face's_outermost_atoms_Å": 1.79, "nearest_neighbours_Å": {"Si": [1.63]}, "bader_charge_e": -0.84, "largest_move_of_a_film_atom_Å": 0.19, "strain_energy_of_the_film_without_its_guests_on_the_structures_mesh_eV": 0.15, "wavenumbers_cm-1": "111 130 620", "it_and_its_neighbours_Å": "F 0.00 0.00 1.79; Si 0.04 0.18 0.17"}}, "shallow": {"formation_energy_eV": {"from": "HF less ½ H2, in the gas", "rev-vdW-DF2": 2.46, "RPBE": 2.8, "BEEF-vdW": 2.6, "r²SCAN+rVV10": 2.37, "range": "0.43 eV, 17% of their mean size", "signs": "agree"}, "energy_over_that_on_the_face_eV": {"rev-vdW-DF2": 4.09, "RPBE": 4.26, "BEEF-vdW": 4.26, "r²SCAN+rVV10": 4.2, "range": "0.17 eV, 4% of their mean size", "signs": "agree"}, "in_rev-vdW-DF2": {"depth_Å": 1.66, "height_over_the_clean_face's_outermost_atoms_Å": -2.08, "nearest_neighbours_Å": {"Si": [1.76]}, "bader_charge_e": -0.83, "largest_move_of_a_film_atom_Å": 1.23, "strain_energy_of_the_film_without_its_guests_on_the_structures_mesh_eV": 1.77, "wavenumbers_cm-1": "156 233 475", "it_and_its_neighbours_Å": "F 0.00 0.00 -2.08; Si -0.06 0.11 -0.33"}}, "deep": {"formation_energy_eV": {"from": "HF less ½ H2, in the gas", "rev-vdW-DF2": 2.97, "RPBE": 3.32, "BEEF-vdW": 3.1, "r²SCAN+rVV10": 2.96, "range": "0.36 eV, 12% of their mean size", "signs": "agree"}, "energy_over_that_on_the_face_eV": {"rev-vdW-DF2": 4.6, "RPBE": 4.77, "BEEF-vdW": 4.76, "r²SCAN+rVV10": 4.78, "range": "0.18 eV, 4% of their mean size", "signs": "agree"}, "in_rev-vdW-DF2": {"depth_Å": 3.61, "height_over_the_clean_face's_outermost_atoms_Å": -4.41, "nearest_neighbours_Å": {"Si": [1.71]}, "bader_charge_e": -0.85, "largest_move_of_a_film_atom_Å": 0.74, "strain_energy_of_the_film_without_its_guests_on_the_structures_mesh_eV": 2.22, "wavenumbers_cm-1": "254 363 475", "it_and_its_neighbours_Å": "F 0.00 0.00 -4.41; Si -0.91 -1.45 -4.43"}}}, "barriers": {"rates": "By transition-state theory for one atom, at kT/h over the highest in free energy of the top and the two states, with no tunnelling or count of equivalent paths. Only that atom vibrates, harmonically and as in rev-vdW-DF2, with modes under 50 cm⁻¹ raised to that. At a top it has the two modes across its own motion.", "°C": [200, 300, 400], "from the face to the shallow state": {"route": "PET-MAD's route has 4 saddles, of which DFT tried the highest 2. DFT tried the tops of 2 routes.", "inward": {"barrier_eV": {"rev-vdW-DF2": 5.56, "RPBE": 5.79, "BEEF-vdW": 5.68, "r²SCAN+rVV10": 5.96, "range": "0.40 eV, 7% of their mean size"}, "rev-vdW-DF2_zero_point_change_to_the_top_eV": -0.01, "rev-vdW-DF2_prefactor_at_300_°C_per_s": "1.9e+12", "log10_rate_constant_per_s": {"rev-vdW-DF2": [-46.8, -36.5, -29.2], "RPBE": [-49.3, -38.6, -31.0], "BEEF-vdW": [-48.1, -37.5, -30.1], "r²SCAN+rVV10": [-51.1, -40.0, -32.2], "range": [4.3, 3.5, 3.0]}}, "outward": {"barrier_eV": {"rev-vdW-DF2": 1.47, "RPBE": 1.53, "BEEF-vdW": 1.42, "r²SCAN+rVV10": 1.76, "range": "0.34 eV, 22% of their mean size"}, "rev-vdW-DF2_zero_point_change_to_the_top_eV": -0.01, "rev-vdW-DF2_prefactor_at_300_°C_per_s": "3.6e+12", "log10_rate_constant_per_s": {"rev-vdW-DF2": [-2.9, -0.2, 1.7], "RPBE": [-3.7, -0.8, 1.2], "BEEF-vdW": [-2.5, 0.2, 2.0], "r²SCAN+rVV10": [-6.1, -2.8, -0.5], "range": [3.6, 3.0, 2.5]}}, "top_in_rev-vdW-DF2": {"depth_Å": 0.55, "height_over_the_clean_face's_outermost_atoms_Å": -1.01, "nearest_neighbours_Å": {"Si": [1.81], "Ir": [2.15]}, "bader_charge_e": -0.81, "largest_move_of_a_film_atom_Å": 2.92, "strain_energy_of_the_film_without_its_guests_on_the_structures_mesh_eV": 3.19, "wavenumbers_cm-1": "325 355", "it_and_its_neighbours_Å": "F 0.00 0.00 -1.01; Si 0.52 1.20 0.25; Ir 1.64 -1.34 -0.66"}, "minima_on_its_two_sides_in_rev-vdW-DF2": {"outer": {"is": "with one of the film's atoms moved by over 1.5 Å", "depth_Å": -1.64, "eV_against_the_top_on_the_structures_mesh": -3.21}, "inner": {"is": "with one of the film's atoms moved by over 1.5 Å", "depth_Å": 1.54, "eV_against_the_top_on_the_structures_mesh": -0.47}}}, "from the shallow state to the deep state": {"route": "PET-MAD's route has 3 saddles, of which DFT tried the highest 2. DFT tried the tops of 3 routes.", "inward": {"barrier_eV": {"rev-vdW-DF2": 0.94, "RPBE": 0.93, "BEEF-vdW": 0.96, "r²SCAN+rVV10": 1.07, "range": "0.14 eV, 14% of their mean size"}, "rev-vdW-DF2_zero_point_change_to_the_top_eV": 0.0, "rev-vdW-DF2_prefactor_at_300_°C_per_s": "2.9e+12", "log10_rate_constant_per_s": {"rev-vdW-DF2": [2.4, 4.2, 5.4], "RPBE": [2.6, 4.3, 5.5], "BEEF-vdW": [2.3, 4.1, 5.3], "r²SCAN+rVV10": [1.1, 3.1, 4.5], "range": [1.5, 1.2, 1.0]}}, "outward": {"barrier_eV": {"rev-vdW-DF2": 0.43, "RPBE": 0.42, "BEEF-vdW": 0.45, "r²SCAN+rVV10": 0.48, "range": "0.06 eV, 13% of their mean size"}, "rev-vdW-DF2_zero_point_change_to_the_top_eV": -0.02, "rev-vdW-DF2_prefactor_at_300_°C_per_s": "5.7e+12", "log10_rate_constant_per_s": {"rev-vdW-DF2": [8.3, 9.1, 9.7], "RPBE": [8.4, 9.2, 9.8], "BEEF-vdW": [8.1, 8.9, 9.5], "r²SCAN+rVV10": [7.8, 8.7, 9.3], "range": [0.6, 0.5, 0.5]}}, "top_in_rev-vdW-DF2": {"depth_Å": 2.58, "height_over_the_clean_face's_outermost_atoms_Å": -2.86, "nearest_neighbours_Å": {"Si": [1.71]}, "bader_charge_e": -0.86, "largest_move_of_a_film_atom_Å": 0.73, "strain_energy_of_the_film_without_its_guests_on_the_structures_mesh_eV": 2.87, "wavenumbers_cm-1": "380 434", "it_and_its_neighbours_Å": "F 0.00 0.00 -2.86; Si -0.96 -1.35 -2.43"}, "minima_on_its_two_sides_in_rev-vdW-DF2": {"outer": {"is": "deep", "depth_Å": 2.26, "eV_against_the_top_on_the_structures_mesh": -0.29}, "inner": {"is": "deep", "depth_Å": 2.82, "eV_against_the_top_on_the_structures_mesh": -0.17}}}}, "doubts": ["Some of these results are doubtful; see the notes after them."], "notes_on_the_results": {"doubts": ["The shallow state has one of the film's atoms 1.2 Å off its site, so its energy includes that rearrangement.", "The deep state has a whole plane of the film shifted sideways by 0.3 Å, so its energy may depend on the slab's size.", "The top before the deep state has a whole plane of the film shifted sideways by 0.5 Å, so its energy may depend on the slab's size."]}, "run_times": ["rev-vdW-DF2 single points on a crystal at several volumes in VASP (8 atoms): 931 s on 16 vCPUs (AMD EPYC).", "RPBE single points on a crystal at several volumes in VASP (8 atoms): 225 s on 16 vCPUs (AMD EPYC).", "BEEF-vdW single points on a crystal at several volumes in VASP (8 atoms): 875 s on 16 vCPUs (AMD EPYC).", "r²SCAN+rVV10 single points on a crystal at several volumes in VASP (8 atoms): 589 s on 16 vCPUs (AMD EPYC).", "a search with the learned potential PET-MAD, 6 runs (64 to 65 atoms): 18 to 2,606 s each on 16 vCPUs (AMD EPYC).", "rev-vdW-DF2 relaxation of a slab in VASP, with the learned potential PET-MAD choosing the steps, 16 runs (64 to 65 atoms): 384 to 1,643 s each on 16 vCPUs (AMD EPYC).", "rev-vdW-DF2 single point on a slab in VASP, with Bader's charges by critic2, 6 runs (64 to 65 atoms): 476 to 670 s each on 16 vCPUs (AMD EPYC).", "RPBE, BEEF-vdW and r²SCAN+rVV10 single points on a slab in VASP, 6 runs (64 to 65 atoms): 1,729 to 2,974 s each on 16 vCPUs (AMD EPYC, Intel Xeon).", "rev-vdW-DF2 test for spin in VASP (64 atoms): 1,241 s on 16 vCPUs (AMD EPYC).", "rev-vdW-DF2 test for spin, force constants of a guest, and single point without it in VASP, 5 runs (65 atoms): 1,932 to 2,649 s each on 16 vCPUs (AMD EPYC, Intel Xeon).", "rev-vdW-DF2 search for a saddle in VASP, with the learned potential PET-MAD choosing the steps, 11 runs (65 atoms): 1,028 to 1,836 s each on 16 vCPUs (AMD EPYC, Intel Xeon).", "rev-vdW-DF2 relaxations from a saddle's two sides in VASP, with the learned potential PET-MAD choosing the steps, 4 runs (65 atoms): 1,536 to 4,442 s each on 16 vCPUs (AMD EPYC).", "rev-vdW-DF2 band between two minima in VASP, with the learned potential PET-MAD choosing the steps, 2 runs (65 atoms): 13,076 to 14,985 s each on 32 vCPUs (Intel Xeon).", "rev-vdW-DF2 relaxation of a molecule, and its single points in four functionals, in VASP, 2 runs (2 atoms): 132 to 278 s each on 16 vCPUs (AMD EPYC, Intel Xeon)."]}